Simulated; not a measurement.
{"property": "binding energies and charge levels of a defect pair", "host": "zinc-blende GaP", "formula": "GaP", "space_group": "F-43m", "defect": "Te on a site of P next to an interstitial H", "symbol": "Te_P–H_i", "method": "The defects' values and the gaps are calculated by DFT, and not measured. The main ones are the hybrid HSE06's, with r²SCAN's beside them where those were obtained. The program is the DFT code, a plane-wave PAW code, at 420 eV, with one mean-value k-point in each supercell. In every functional the cell is held at r²SCAN's lattice, and the host's sites and the distances between them are r²SCAN's. At each charge r²SCAN relaxed many starts in the small cell (sites, bonds made or broken, spins and random moves), and the best of those in the main cell. HSE06 then relaxed the best few at the charges that might be stable, with further starts where a carrier might settle on one atom. In the main cell the lowest states' energies add r²SCAN's change from that k-point to a 2×2×2 mesh. Charged cells have Kumagai and Oba's correction (Phys. Rev. B 89, 195205), by our own code, with the static permittivity. Band edges are the perfect crystal's in the same functional, a hybrid's from a coarse mesh plus r²SCAN's change to a fine one, and they aren't shifted to the measured gap. As a check of the size, r²SCAN's lowest structures were relaxed again in the large cell. There is no spin–orbit coupling, dispersion term or vibrational energy. Each run's spin is collinear and fixed. Open shells with no net spin were tried only on dangling bonds in a covalent crystal, or where some moments had turned over by themselves. Holes on separate anions were mostly tried only with parallel spins, so their net spin is undecided.", "known_error": "Against 60 measured levels of pairs, most of them in Si and none a deep one in an oxide, this method's HSE06 missed by 0.09 eV on average and by at most 0.42, so close levels or spins may be in the wrong order, and 14 of the 60 came out metastable or at or beyond a band's edge. Against 18 measured binding energies HSE06 missed by 0.21 eV on average and by at most 0.74, nearly always binding too strongly. Other functionals' values weren't checked against measurements. Levels in wide-gap oxides and nitrides are probably less sure, since they move with the share of exact exchange. The large cell moved about 95% of r²SCAN's levels and bindings by 0.09 eV or less, though it tends to move a layered host's further. Searching 61 defects again, with three times the random moves, found a lower state in HSE06 for 5 of them, by 0.2 to 0.5 eV, and at 7 of 183 stable charges.", "definitions": "The two parts are nearest neighbours of their kinds of site, and an interstitial lies beside its partner or on an atom beside it. A binding energy is the separate parts' energy less the pair's, so it's positive where they attract. At a fixed charge the parts share it in the cheapest way that their counted states allow, which may leave a hole (h⁺) or an electron (e⁻) to the crystal. At a given Fermi level each has its own stable charge, and electrons come and go at that level. A neutral defect is the lowest of its neutral state and its charged ones with their carriers given to the crystal, at the band's edge or self-trapped. Each charge has the lowest sites, shape and spin that were found for it, so a level may join states on unlike sites. Levels are thermodynamic. Stable charges, structures and unlabelled values are HSE06's. A level at or just beyond an edge is of a localised state, and may lie inside the real gap, above all where HSE06's is too narrow. Another functional's values are for the same charges, from its own valence band, and may lie outside its own gap. They're left out where no such state was obtained in it, or its lowest isn't counted. A state isn't counted if a carrier has over 30% of its weight spread on the far half of the atoms, so shallow, hydrogen-like levels are missing, and such a donor or acceptor shows as charged across the gap. Nor is one in which the host breaks down at an extreme charge, by joining its anions with more holes than the parts bring or by further atoms leaving their sites, though most that have a milder charge's shape do count, as do most pairs with v_O at +2. Such states weren't searched in full. A state's energy is its cell's less the perfect cell's, with its electrons exchanged at the valence band's top and no reservoir for its atoms. Its nearest atoms are in Å from its middle. An atom's moment is the spin in its share of the cell, which can be a neighbour's dangling bond's. A small v is a vacancy.", "notes_with_values_in_HSE06_unless_they_name_another_method": ["Some of these results are doubtful; see the notes after them."], "band_gap_eV": {"HSE06": 2.24, "r2SCAN": 1.84}, "binding_energies": {"at_fixed_charge": [{"reaction": "Te_P(+1) + H_i(+1) → Te_P–H_i(+2)", "binding_eV": {"HSE06": -0.47, "r2SCAN": -0.46, "r2SCAN_in_the_large_cell": -0.45}}, {"reaction": "Te_P(+1) + H_i(-1) → Te_P–H_i(0)", "binding_eV": {"HSE06": 0.9, "r2SCAN": 0.89, "r2SCAN_in_the_large_cell": 0.89}}], "by_fermi_level_in_HSE06": [{"fermi_level": "the valence band's top", "reaction": "Te_P(+1) + H_i(+1) → Te_P–H_i(+2)", "binding_eV": {"HSE06": -0.47}}, {"fermi_level": "mid-gap", "reaction": "Te_P(+1) + H_i(+1) + 2 e⁻ → Te_P–H_i(0)", "binding_eV": {"HSE06": 0.55}}, {"fermi_level": "the conduction band's bottom", "reaction": "Te_P(+1) + H_i(-1) → Te_P–H_i(0)", "binding_eV": {"HSE06": 0.9}}], "between_neutral_defects_in_HSE06": {"binding_eV": {"HSE06": 2.18}, "with_their_carriers_in_the_crystal": ["Te_P(+1)"]}}, "stable_charges_in_HSE06": [2, 0], "charge_transition_levels": [{"transition": "(+2/0)", "above_valence_band_eV": {"HSE06": 0.61, "r2SCAN": 0.35, "r2SCAN_in_the_large_cell": 0.36}, "below_conduction_band_in_HSE06_eV": 1.63}], "levels_of_metastable_charges_between": [{"transition": "(+2/+1)", "above_valence_band_eV": {"HSE06": 1.12, "r2SCAN": 0.82}, "below_conduction_band_in_HSE06_eV": 1.11}, {"transition": "(+1/0)", "above_valence_band_eV": {"HSE06": 0.09, "r2SCAN": -0.12}, "below_conduction_band_in_HSE06_eV": 2.14}], "parts_alone": {"Te_P": {"stable_charges_in_HSE06": [1], "charge_transition_levels": [], "levels_at_or_just_beyond_an_edge_in_HSE06": [{"transition": "(+1/-1)", "above_valence_band_eV": {"HSE06": 2.32, "r2SCAN": 2.0, "r2SCAN_in_the_large_cell": 1.99}, "below_conduction_band_in_HSE06_eV": -0.09}]}, "H_i": {"stable_charges_in_HSE06": [1, -1], "charge_transition_levels": [{"transition": "(+1/-1)", "above_valence_band_eV": {"HSE06": 1.29, "r2SCAN": 1.02, "r2SCAN_in_the_large_cell": 1.03}, "below_conduction_band_in_HSE06_eV": 0.95}], "levels_of_metastable_charges_between": [{"transition": "(+1/0)", "above_valence_band_eV": {"HSE06": 1.62, "r2SCAN": 1.31, "r2SCAN_in_the_large_cell": 1.31}, "below_conduction_band_in_HSE06_eV": 0.61}, {"transition": "(0/-1)", "above_valence_band_eV": {"HSE06": 0.96, "r2SCAN": 0.74, "r2SCAN_in_the_large_cell": 0.74}, "below_conduction_band_in_HSE06_eV": 1.28}]}}, "states": [{"method": "HSE06, with r²SCAN's change to the finer mesh in its energy", "charge": 2, "stable_for_fermi_levels_eV": [0.0, 0.61], "net_spin_μB": 0, "structure": "One Te lies on a 4-fold site of P, with 4 Ga at 2.59 to 2.67 Å and 1 H at 2.94 Å. One H lies between the sites, with 1 P at 1.42 Å. Those two atoms are 2.94 Å apart. Of the host's other atoms, these have drawn apart: P–Ga from 2.36 to 3.25 Å.", "energy_eV": {"HSE06": -6243.365}, "of_which_Kumagai_Oba_correction_eV": 0.536, "nearest_atoms": ["Te 1.02 -0.22 -1.03", "H -1.02 0.22 1.03", "P -1.92 -0.43 1.92", "Ga -0.20 1.72 0.19", "Ga 2.55 1.33 -2.55", "Ga 2.53 -1.75 0.55", "Ga -0.56 -1.74 -2.54", "Ga -0.34 -1.66 3.19", "Ga -3.19 -1.66 0.34", "Ga -3.15 1.21 3.15", "P 1.08 2.63 1.82"], "next_state_found": {"method": "HSE06, with r²SCAN's change to the finer mesh in its energy", "higher_by_eV": {"HSE06": 0.21}, "net_spin_μB": 0, "structure": "One H lies between the sites, with 1 P at 1.42 Å. One Te lies on a 4-fold site of P, with 4 Ga at 2.63 to 2.65 Å and 1 H at 2.76 Å. Those two atoms are 2.76 Å apart."}}, {"method": "HSE06, with r²SCAN's change to the finer mesh in its energy", "charge": 1, "stable_for_fermi_levels_eV": null, "net_spin_μB": 1, "structure": "One H lies between the sites, with 1 P at 1.50 Å. One Te lies on a 4-fold site of P, with 4 Ga at 2.62 to 2.66 Å and 1 H at 2.64 Å. Those two atoms are 2.64 Å apart. Its largest moments, in μB, are 0.25 on Ga and 0.20 on H.", "energy_eV": {"HSE06": -6242.242}, "of_which_Kumagai_Oba_correction_eV": 0.161}, {"method": "HSE06, with r²SCAN's change to the finer mesh in its energy", "charge": 0, "stable_for_fermi_levels_eV": [0.61, 2.24], "net_spin_μB": 0, "structure": "One Te lies on a 4-fold site of P, with 4 Ga at 2.61 to 3.03 Å. One H lies between the sites, with 1 Ga at 1.63 Å. Those two atoms are 4.65 Å apart.", "energy_eV": {"HSE06": -6242.149}, "of_which_Kumagai_Oba_correction_eV": 0, "nearest_atoms": ["Te -1.34 1.34 -1.34", "H 1.34 -1.34 1.34", "Ga 0.40 -0.41 0.40", "Ga 2.67 0.07 2.67", "Ga 2.67 -2.67 -0.07", "Ga -0.07 -2.67 2.67", "Ga -2.91 -0.03 -2.91", "Ga 0.03 2.91 -2.91", "Ga -2.91 2.91 0.03", "P 4.04 -1.29 1.29", "P 1.29 -4.04 1.29", "P 1.29 -1.29 4.04", "P 1.35 1.51 1.35", "P -1.51 -1.35 1.35", "P 1.35 -1.35 -1.51"], "next_state_found": {"method": "HSE06", "higher_by_eV": {"HSE06": 0.59}, "net_spin_μB": 0, "structure": "One Te lies on a 4-fold site of P, with 4 Ga at 2.63 to 2.64 Å and 1 H at 2.83 Å. One H lies between the sites, with 1 Ga at 1.71 Å. Those two atoms are 2.83 Å apart."}}], "search": {"charges_tried": [-2, -1, 0, 1, 2, 3, 4], "r2SCAN_relaxations_in_the_small_cell": 372, "r2SCAN_relaxations_in_the_main_cell": 28, "HSE06_relaxations": 9}, "host_crystal": {"lattice": "relaxed in r²SCAN", "primitive_cell_Å": ["2.7255 -2.7255 0.0000", "-2.7255 0.0000 -2.7255", "2.7255 2.7255 0.0000"], "atoms_Å": ["Ga 0.0000 0.0000 0.0000", "P 1.3628 -1.3628 -1.3627"], "static_permittivity_in_r2SCAN_xx_yy_zz": [11.4, 11.4, 11.4], "supercells": {"small": {"atoms": 64, "nearest_image_Å": 10.9}, "main": {"atoms": 216, "nearest_image_Å": 16.4, "matrix": [[-3, -6, -3], [-3, 0, 3], [-3, 0, -3]], "k_point": [0.23, -0.23, -0.25]}, "large": {"atoms": 512, "nearest_image_Å": 21.8}}}, "notes_on_the_results": {"notes_with_values_in_HSE06_unless_they_name_another_method": ["Te_P–H_i(+2) was, in r²SCAN, 0.19 eV lower with its parts further apart, which isn't counted.", "Te_P(-1) has more of the host's atoms off their sites than at +1, so its further carriers may be held by the rearranged host as much as by the defect."]}, "run_times": ["search of many r²SCAN relaxations, four at a time, in the small cell, 11 runs (64 to 65 atoms): 886 to 1,936 s each on 16 vCPUs (AMD EPYC).", "r²SCAN relaxation, in the main cell, 29 runs: 4 to 12 s each on one H100.", "HSE06 band edges, in the primitive cell (2 atoms): 6 s on 32 vCPUs (AMD EPYC).", "r²SCAN band edges, in the primitive cell, 2 runs (2 atoms): 5 to 24 s each on 32 vCPUs (AMD EPYC).", "HSE06 relaxation, in the main cell, 10 runs: 10 to 37 s each on one H100.", "r²SCAN single point, in the main cell on 2×2×2 k-points, 15 runs: 7 to 14 s each on one H100.", "r²SCAN single point, in the main cell, 6 runs: 4 to 6 s each on one H100.", "r²SCAN relaxation, in the large cell, 3 runs: 11 to 17 s each on one H100."]}